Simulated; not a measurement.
{"reaction": "Ta(NMe2)5 + H2O → Ta(NMe2)4(OH) + HNMe2", "what": "Exchange of NMe2 in pentakis(dimethylamido)tantalum (PDMAT) with H2O, in the gas", "ligands": {"NMe2": "dimethylamido", "OH": "hydroxo"}, "about": "Each species is calculated as one uncharged molecule in vacuum, in its lowest form found, whatever its form in a real solid, liquid or vapour. Molecules are chosen to fill series, and some have never been made.", "series": ["Exchange of X in TaX5 with H2O, in the gas", "Exchange of NMe2 in Ta(NMe2)5 with a co-reactant, in the gas"], "method": {"program": "The DFT code, in Gaussian basis sets, with all electrons and scalar relativity (X2C).", "structures": "Shapes, conformers and spins were searched with the learned potential OrbMol-v2. The lowest few of each spin were then relaxed in PBE0-D3(BJ), which also gave the harmonic vibrations. That used x2c-TZVPPall on C and H, and the energies' basis on other atoms.", "energies": "Single points on those structures, each with a search for lower electronic states, in x2c-TZVPPall (quadruple zeta from K on) with added diffuse functions, and with no counterpoise correction. Open shells are unrestricted, and so is a singlet where that lowers it. Each species has the spin that is lowest in ωB97M-V, which is the main method. ωB97M(2) is a double hybrid.", "thermal_terms": "An ideal gas at 1 bar, of rigid rotors with PBE0-D3(BJ)'s unscaled harmonic vibrations. The entropy of modes under about 100 cm⁻¹ is damped by Grimme's formula. Only one conformer counts, so entropies and free energies of floppy molecules are rough. All the methods share these terms, and the spin–orbit shift.", "charges_and_bond_orders": "Intrinsic charges and spin populations come from the DFT code's own form of intrinsic atomic orbitals, and bond orders are Wiberg–Mayer indices in similar orbitals.", "spin_orbit_coupling": "Its shift is that of self-consistent two-component PBE0, in a triple-zeta basis with spin–orbit core potentials on heavy atoms. A light degenerate radical has its first-order lowering instead, and a free F, Cl or Br atom has its hydride's shift plus that lowering (an atom's from the DFT code's built-in PBE atom)."}, "check_against_measurements": "This reaction counts as unchecked, as the check had too few cases like it. On 30 measured exchange enthalpies (nearly all the mean, per ligand, of replacing all of a centre's halides, methyls or hydrides with HF or water), ωB97M-V is off by a mean of 5 kJ/mol (11%), and passes the marks that were set beforehand.", "check_of_the_search": "Of 139 random reactions that were searched again, with 2.5 times the effort and other random starts, 0 of 263 species and 2 of 32 saddles came out over 4 kJ/mol lower. The largest fall in a barrier was 41 kJ/mol (13%). The reaction enthalpies moved by a mean of 0.1 kJ/mol (0.04%). That leaves out 1 whose repeat hadn't ended.", "products_less_reactants": {"enthalpy_at_298_K_kJ_per_mol": {"ωB97M-V": -48.4, "PBE0-D3(BJ)": -46.8, "r²SCAN-D4": -52.0, "ωB97M(2)": -44.0}, "agreement": "The 4 values agree on its sign. They span 8 kJ/mol, or 16% of ωB97M-V's.", "its_parts_kJ_per_mol": {"ωB97M-V electronic energy": -51.6, "spin–orbit shift": 0.2, "PBE0-D3(BJ) zero-point energy": 5.7, "heating to 298 K": -2.7}, "PBE0-D3(BJ)_entropy_at_298_K_J_per_mol_K": 42, "ωB97M-V_Gibbs_energy_at_1_bar_kJ_per_mol": {"298 K": -61, "500 K": -69, "700 K": -76}, "D3(BJ)_dispersion's_part_of_PBE0's_value_kJ_per_mol": 20.0}, "barrier": {"path": "One step, in the reactant's spin, in which one molecule of the co-reactant binds to the centre, and passes a hydrogen to the leaving ligand's donor atom. No other mechanism was searched, and one may be faster. Any complex of the two reactants isn't calculated here. Where a Lewis acid meets a base such as NH3 or H2O, the barrier from their complex can be higher by 100 kJ/mol or more.", "search": "It's the lowest found in 48 tries with the learned potential OrbMol-v2, refined in PBE0-D3(BJ). Only the potential's own saddle, which lies close by, was followed downhill to both sides.", "check_against_measurements": "This kind of step is unchecked, as the check had no such case. A check on 9 measured activation energies (of β-hydride elimination from alkyls of B, Al and Ga, and of the decay of SiH4, Si2H6 and GeH4) missed its marks, as only 5 gave a saddle in PBE0. With ωB97M-V added for such saddles, 9 of the same cases give one, and ωB97M-V is off by a mean of 10 kJ/mol (6.3%), and most on Si2H6, whose saddle lies under its products. Its changes between like molecules are 83% off, and too few are clear for a verdict.", "notes": ["The saddle lies below the separate reactants, which first bind to each other."], "from_the_separate_reactants_to_the_saddle_without_tunnelling": {"enthalpy_at_298_K_kJ_per_mol": {"ωB97M-V": -12.3, "PBE0-D3(BJ)": -12.8, "r²SCAN-D4": -17.7, "ωB97M(2)": -15.6}, "agreement": "The 4 values agree on its sign. They span 5 kJ/mol, or 44% of ωB97M-V's.", "its_parts_kJ_per_mol": {"ωB97M-V electronic energy": -12.3, "spin–orbit shift": 0.7, "PBE0-D3(BJ) zero-point energy": 6.2, "heating to 298 K": -6.9}, "PBE0-D3(BJ)_entropy_at_298_K_J_per_mol_K": -165, "ωB97M-V_Gibbs_energy_at_1_bar_kJ_per_mol": {"298 K": 37, "500 K": 71, "700 K": 104}, "D3(BJ)_dispersion's_part_of_PBE0's_value_kJ_per_mol": -14.7}, "saddle_in_PBE0-D3(BJ)": {"imaginary_wavenumber_cm⁻¹": 320, "breaking": [{"bond": "O–H", "length_Å": 1.079, "order": 0.55}, {"bond": "Ta–N", "length_Å": 2.223, "order": 0.48}], "forming": [{"bond": "N–H", "length_Å": 1.501, "order": 0.27}, {"bond": "Ta–O", "length_Å": 2.332, "order": 0.28}], "moving_hydrogen's_intrinsic_charge_e": 0.35, "centre's_intrinsic_charge_e": 1.58, "atoms_Å": "Ta 0.000 0.000 0.000; C 0.826 2.832 1.033; N 0.455 1.993 -0.074; C 0.511 2.742 -1.306; H 1.752 3.386 0.823; H 1.012 2.243 1.934; H 0.061 3.594 1.260; H 0.168 2.146 -2.150; H -0.113 3.648 -1.265; H 1.538 3.077 -1.524; C -1.066 -2.143 2.094; N -0.595 -1.779 0.780; C -0.490 -2.982 -0.022; H -1.109 -1.282 2.753; H -0.415 -2.904 2.550; H -2.071 -2.588 2.039; H -1.457 -3.503 -0.071; H 0.230 -3.691 0.415; H -0.173 -2.763 -1.039; C 3.015 0.527 0.448; N 1.877 -0.336 0.687; C 2.343 -1.487 1.431; H 3.460 0.873 1.391; H 3.805 -0.019 -0.088; H 2.736 1.391 -0.148; H 1.524 -2.153 1.678; H 3.091 -2.052 0.855; H 2.835 -1.175 2.363; C 1.562 -1.050 -2.403; N 0.330 -0.484 -1.893; C -0.620 -0.342 -2.973; H 1.995 -0.405 -3.178; H 1.375 -2.029 -2.865; H 2.291 -1.179 -1.608; H -1.540 0.121 -2.629; H -0.865 -1.319 -3.411; H -0.200 0.275 -3.779; C -2.627 1.773 -0.818; N -2.141 0.499 -0.332; C -3.142 -0.520 -0.573; H -1.967 2.580 -0.506; H -2.701 1.810 -1.917; H -3.635 1.987 -0.434; H -4.111 -0.239 -0.137; H -3.320 -0.684 -1.648; H -2.831 -1.468 -0.139; O -1.106 0.719 1.922; H -1.829 0.708 1.121; H -0.926 1.636 2.136"}}, "rates": {"method": "Transition-state theory for this one path, with no tunnelling or recrossing, for a free precursor molecule in 100 Pa of the co-reactant. It's capped where the step or its reverse would outrun the collisions of hard spheres 5 Å across. Where the two bind by over about 90 kJ/mol, most of the precursor can be held as their complex, and reacts more slowly than this. It's the forward rate alone, in the high-pressure limit, so a small molecule at a reactor's pressure can be far slower, and a surface far faster. The rates aren't checked against measurements, and an error of 10 kJ/mol changes one 8-fold at 300 °C. The methods share their entropies, whose error can be tenfold too, and isn't in the spread.", "200 °C": {"log10_of_the_rate_per_s": {"ωB97M-V": 2.7, "PBE0-D3(BJ)": 2.7, "r²SCAN-D4": 3.3, "ωB97M(2)": 3.1}, "spread_across_methods_in_powers_of_ten": 0.6, "in_ωB97M-V": {"set_by": "the saddle", "ΔH_kJ_per_mol": -13, "log10_of_the_prefactor_of_exp(−ΔH/RT)_per_s": 1.2}}, "300 °C": {"log10_of_the_rate_per_s": {"ωB97M-V": 2.5, "PBE0-D3(BJ)": 2.6, "r²SCAN-D4": 3.0, "ωB97M(2)": 2.8}, "spread_across_methods_in_powers_of_ten": 0.5, "in_ωB97M-V": {"set_by": "the saddle", "ΔH_kJ_per_mol": -13, "log10_of_the_prefactor_of_exp(−ΔH/RT)_per_s": 1.3}}, "400 °C": {"log10_of_the_rate_per_s": {"ωB97M-V": 2.4, "PBE0-D3(BJ)": 2.5, "r²SCAN-D4": 2.8, "ωB97M(2)": 2.7}, "spread_across_methods_in_powers_of_ten": 0.4, "in_ωB97M-V": {"set_by": "the saddle", "ΔH_kJ_per_mol": -13, "log10_of_the_prefactor_of_exp(−ΔH/RT)_per_s": 1.4}}}, "species": [{"species": "Ta(NMe2)5", "name": "pentakis(dimethylamido)tantalum (PDMAT)", "formula": "C10H30N5Ta", "spin": "singlet", "starts_relaxed": {"by the learned potential": 40, "by DFT, until clearly higher": 1}, "in_PBE0-D3(BJ)": {"bonds_to_the_centre": [{"ligand": "NMe2", "count": 2, "distances_Å": {"Ta–N": 2.023}, "bond_order": 0.9, "relaxed_force_constant_N_per_m": 278, "ligand's_intrinsic_charge_e": -0.32}, {"ligand": "NMe2", "count": 2, "distances_Å": {"Ta–N": 2.039}, "bond_order": 0.9, "relaxed_force_constant_N_per_m": 269, "ligand's_intrinsic_charge_e": -0.32}, {"ligand": "NMe2", "count": 1, "distances_Å": {"Ta–N": 1.98}, "bond_order": 1.0, "relaxed_force_constant_N_per_m": 355, "ligand's_intrinsic_charge_e": -0.27}], "angles_degrees": {"N–Ta–N": [86, 87, 102, 109, 142, 157]}, "centre's_charge_e": {"intrinsic": 1.53, "Bader": 2.69}, "dipole_moment_D": 0.72, "highest_filled_level_eV": -5.47, "orbital_gap_eV": 5.19, "zero_point_energy_kJ_per_mol": 1076.7, "entropy_at_298_K_J_per_mol_K": 671, "strongest_harmonic_infrared_bands_[cm⁻¹,km/mol]": [[989, 526], [999, 182], [2959, 328], [2969, 649], [2991, 366]], "atoms_Å": "Ta 0.000 0.000 0.000; C 0.875 2.609 1.448; N 0.380 1.970 0.260; C 0.035 2.936 -0.751; H 1.724 3.271 1.224; H 1.204 1.869 2.178; H 0.106 3.235 1.929; H -0.372 2.451 -1.640; H -0.714 3.664 -0.403; H 0.921 3.510 -1.059; C -1.604 -1.699 2.048; N -0.638 -1.646 0.986; C -0.035 -2.935 0.759; H -2.110 -0.739 2.160; H -1.140 -1.949 3.015; H -2.368 -2.468 1.859; H -0.792 -3.669 0.448; H 0.452 -3.338 1.660; H 0.721 -2.885 -0.025; C 2.962 0.353 0.398; N 1.797 -0.344 0.899; C 2.120 -1.002 2.137; H 3.342 1.089 1.121; H 3.780 -0.353 0.197; H 2.738 0.882 -0.529; H 1.238 -1.472 2.567; H 2.893 -1.773 1.998; H 2.519 -0.290 2.875; C 1.514 -1.297 -2.296; N 0.389 -0.490 -1.879; C -0.408 -0.083 -3.015; H 2.148 -0.749 -3.006; H 1.178 -2.214 -2.797; H 2.129 -1.579 -1.442; H -1.269 0.503 -2.697; H -0.776 -0.955 -3.572; H 0.184 0.525 -3.713; C -2.659 1.672 0.442; N -1.961 0.546 -0.118; C -2.913 -0.414 -0.632; H -1.963 2.372 0.898; H -3.243 2.209 -0.320; H -3.375 1.353 1.216; H -3.607 -0.761 0.146; H -3.522 0.033 -1.431; H -2.410 -1.290 -1.043"}}, {"species": "H2O", "name": "water", "formula": "H2O", "smiles": "O", "spin": "singlet"}, {"species": "Ta(NMe2)4(OH)", "name": "tetrakis(dimethylamido)(hydroxo)tantalum", "formula": "C8H25N4OTa", "spin": "singlet", "starts_relaxed": {"by the learned potential": 40, "by DFT, until clearly higher": 3}, "in_PBE0-D3(BJ)": {"bonds_to_the_centre": [{"ligand": "NMe2", "count": 2, "distances_Å": {"Ta–N": 1.989}, "bond_order": 0.97, "relaxed_force_constant_N_per_m": 286, "ligand's_intrinsic_charge_e": -0.28}, {"ligand": "NMe2", "count": 1, "distances_Å": {"Ta–N": 2.033}, "bond_order": 0.9, "relaxed_force_constant_N_per_m": 280, "ligand's_intrinsic_charge_e": -0.3}, {"ligand": "NMe2", "count": 1, "distances_Å": {"Ta–N": 2.047}, "bond_order": 0.88, "relaxed_force_constant_N_per_m": 275, "ligand's_intrinsic_charge_e": -0.34}, {"ligand": "OH", "count": 1, "distances_Å": {"Ta–O": 1.957}, "bond_order": 0.85, "relaxed_force_constant_N_per_m": 302, "ligand's_intrinsic_charge_e": -0.42}], "angles_degrees": {"N–Ta–N": [91, 93, 95, 115, 169], "N–Ta–O": [81, 88, 119, 126]}, "centre's_charge_e": {"intrinsic": 1.62, "Bader": 2.76}, "dipole_moment_D": 1.8, "highest_filled_level_eV": -5.62, "orbital_gap_eV": 5.22, "zero_point_energy_kJ_per_mol": 896.0, "entropy_at_298_K_J_per_mol_K": 630, "strongest_harmonic_infrared_bands_[cm⁻¹,km/mol]": [[990, 426], [2961, 313], [2976, 217], [2984, 316], [2998, 218]], "atoms_Å": "Ta 0.000 0.000 0.000; C 0.814 2.373 1.723; N 0.402 0.991 1.677; C 0.332 0.412 2.998; H 0.096 2.979 2.291; H 0.893 2.792 0.719; H 1.793 2.489 2.208; H -0.043 -0.610 2.951; H 1.320 0.393 3.479; H -0.336 0.993 3.649; C -1.999 -2.294 0.952; N -1.630 -0.911 0.804; C -2.645 -0.053 1.373; H -1.232 -2.934 0.524; H -2.956 -2.505 0.453; H -2.132 -2.559 2.012; H -2.789 -0.257 2.443; H -3.617 -0.206 0.881; H -2.382 1.001 1.266; C 2.067 0.411 -2.206; N 1.802 0.557 -0.794; C 3.047 0.675 -0.076; H 2.645 1.262 -2.594; H 2.658 -0.494 -2.421; H 1.139 0.343 -2.775; H 2.870 0.773 0.994; H 3.693 -0.204 -0.230; H 3.621 1.549 -0.415; C -2.240 0.564 -1.983; N -1.020 1.031 -1.360; C -0.632 2.318 -1.890; H -2.104 0.435 -3.065; H -3.054 1.286 -1.841; H -2.548 -0.391 -1.561; H 0.319 2.641 -1.471; H -1.391 3.079 -1.666; H -0.522 2.280 -2.983; O 0.480 -1.862 -0.366; H 1.341 -1.998 -0.759"}}, {"species": "HNMe2", "name": "dimethylamine", "formula": "C2H7N", "smiles": "CNC", "spin": "singlet"}], "run_times": ["search over shapes, conformers and spins, with the learned potential OrbMol-v2, 4 runs (3 to 46 atoms): 13 to 579 s each on 4 vCPUs (AMD EPYC).", "PBE0-D3(BJ) relaxations and vibrations, in the DFT code, 2 runs (39 to 46 atoms): 721 to 792 s each on 16 vCPUs (AMD EPYC).", "single points in four functionals, with PBE0's charges and bond orders, in the DFT code, 2 runs (39 to 46 atoms): 287 to 329 s each on 16 vCPUs (AMD EPYC).", "PBE0-D3(BJ) relaxations and vibrations, in the DFT code, 2 runs (3 to 10 atoms): 7 to 17 s each on 4 vCPUs (AMD EPYC).", "single points in four functionals, with PBE0's charges and bond orders, in the DFT code, 2 runs (3 to 10 atoms): 13 to 28 s each on 4 vCPUs (AMD EPYC).", "PBE0 single points without and with spin–orbit coupling, in the DFT code, 3 runs (39 to 49 atoms): 19 to 28 s each on 16 vCPUs (AMD EPYC).", "PBE0 single points without and with spin–orbit coupling, in the DFT code, 2 runs (3 to 10 atoms): 3 to 4 s each on 4 vCPUs (AMD EPYC).", "search for the saddle point, with the learned potential OrbMol-v2 (49 atoms): 2,856 s on 4 vCPUs (AMD EPYC).", "PBE0-D3(BJ) saddle search and vibrations, in the DFT code (49 atoms): 394 s on 32 vCPUs (AMD EPYC).", "single points in four functionals, with PBE0's charges and bond orders, in the DFT code (49 atoms): 283 s on 32 vCPUs (AMD EPYC)."]}